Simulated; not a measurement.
{"formula": "Mn3FeN", "space_group": "Pm-3m", "property": "relaxed structure and formation energy", "method": {"name": "r²SCAN", "program": "dft", "known_error": "On magnetic metals in our tests, it missed measured formation enthalpies by 0.08 eV per atom and volumes by 2% on average. Its competing phases and elements may have used any of our builds. Put on one zero, their energies agreed within 0.13 meV per atom in nine of ten, but about one magnetic run in fifty ended in another state."}, "notes": ["A learned potential took the relaxation's first steps, and DFT finished it. No distortion of lower symmetry was looked for, except any that an order of spins or orbitals brings, so the crystal may be unstable against one.", "The hull is built from a list of measured and predicted phases of these elements, in the same method. Most of those were relaxed by a learned potential and then loosely by DFT, which in a few left the potential's cell as it was.", "In our tests the cohesive energies of 22 transition metals missed by 0.4 eV per atom on average, and a compound carries its elements' errors in proportion.", "The states at the Fermi level are averaged over about 0.1 eV.", "Our list of phases has no other structure of this formula, so none was compared.", "A non-collinear magnetic order, of which none was calculated, may be lower.", "r²SCAN can give a metal moments that are too large, or that the real one lacks, and can choose the wrong order.", "r²SCAN's large moments on Mn made several metals' volumes over 5% too large in our tests.", "r²SCAN puts the magnetic metals Cr, Fe and Co too low in energy beside many of their compounds, so this crystal's energy above the hull may be too high."], "structure": {"cell": {"a": 3.914}, "sites": [["Mn", "3c", 0, 0.5, 0.5], ["Fe", "1a", 0, 0, 0], ["N", "1b", 0.5, 0.5, 0.5]], "relaxed_in": "r²SCAN", "before_relaxation": {"source": "a calculated one from the Alexandria database", "space_group": "Pm-3m", "cell": {"a": 3.724}, "sites": [["Mn", "3c", 0, 0.5, 0.5], ["Fe", "1a", 0, 0, 0], ["N", "1b", 0.5, 0.5, 0.5]]}}, "values": {"formation_energy_eV_per_atom": -0.253, "energy_above_hull_meV_per_atom": 50, "cohesive_energy_eV_per_atom": 4.08, "band_gap_eV": 0.0, "states_at_fermi_level_per_eV_per_atom": 0.34, "unenhanced_sommerfeld_coefficient_mJ_per_K2_per_mol_of_atoms": 0.8, "density_g_per_cm3": 6.5, "volume_Å3_per_atom": 11.99, "magnetic_order": "antiferromagnetic", "kind_of_order_is_decided_in_this_method": true, "net_moment_μB_per_formula_unit": 0.0, "dimensions_of_bonding": 3, "is_polar": false, "nearest_neighbours_Å": {"Mn–N": 1.96, "Mn–Fe": 2.77}, "neighbours": {"Mn": "2 N at 1.96 Å (180° apart), 8 Mn at 2.77 Å and 4 Fe at 2.77 Å", "Fe": "12 Mn at 2.77 Å [cuboctahedron]", "N": "6 Mn at 1.96 Å [NMn₆ octahedron]"}, "shortest_distances_of_other_pairs_Å": {"Fe–Fe": 3.91}, "lowest_mixture_of_other_formulas": [{"formula": "Mn4N", "space_group": "Pm-3m", "share_of_atoms": 0.6, "formation_energy_eV_per_atom": -0.31, "structure_is_from": "the Materials Project"}, {"formula": "Mn3N2", "space_group": "I4/mmm", "share_of_atoms": 0.2, "formation_energy_eV_per_atom": -0.585, "structure_is_from": "the Materials Project"}, {"formula": "Fe", "share_of_atoms": 0.2}], "energy_above_that_mixture_meV_per_atom": 50}, "notes_on_the_results": {"notes": ["The formation energy is relative to antiferromagnetic δ-Mn (lower in r²SCAN than its usual form), ferromagnetic bcc Fe and N₂ molecules.", "In its magnetic order, a distortion strains the crystal by up to 0.7% and shifts atoms by up to 0.03 Å, which is averaged out in the structure that is given. Before that averaging, 2/3 of Mn has 2 N at 1.96 Å and 1/3 has 2 N at 1.92 and 1.96 Å."]}, "run_times": {"relaxation_and_ground_state": ["The learned potential PET-OMat, first guess at the structure, which DFT may not use (5 atoms): 8 s on 4 vCPUs (Intel Xeon).", "r²SCAN single point, 10 runs: from 6 s (5 atoms, 256 k-points, spin-polarised) to 23 s (10 atoms, 432 k-points, spin-polarised, light settings) on 4 vCPUs (Intel Xeon), summing to 2.1 min.", "r²SCAN single point (10 atoms, 810 k-points, spin-polarised): 17 s on 16 vCPUs (Intel Xeon).", "r²SCAN relaxation (5 atoms, 686 k-points, spin-polarised, 6 steps): 19 s on 4 vCPUs (Intel Xeon).", "r²SCAN relaxation, 2 runs (10 atoms, spin-polarised): 17 s (7×7×7 k-mesh, 6 steps) and 19 s (294 k-points, 7 steps) on 16 vCPUs (Intel Xeon).", "r²SCAN single point, 3 runs (spin-polarised, light settings): from 16 s (5 atoms, 686 k-points) to 64 s (10 atoms, 432 k-points) on 4 vCPUs (Intel Xeon), summing to 2.2 min.", "r²SCAN single point with band energies (10 atoms, 810 k-points, bands at 186 k-points, spin-polarised): 31 s on 16 vCPUs (Intel Xeon).", "Together these used 42 vCPU-minutes."]}}